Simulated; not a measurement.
{"material": "amorphous Si₅₀Sr₃₀Ti₂₀ oxide", "family": "silicate glasses and oxynitrides", "design": {"base": "Si", "second": "Sr", "second_percent": 30, "third": "Ti", "third_percent": 20, "fourth": null, "fourth_percent": 0, "nitrogen": 0}, "nominal_atomic_percent": {"O": 62.96, "Si": 18.52, "Sr": 11.11, "Ti": 7.41}, "method": "The learned potential PET-MAD-S 1.6 cooled 6 melts of about 99 atoms (starting temperature 3700 to 4200 K) at 81 to 92 K/ps, with its pressure corrected to DFT's, to 45% of their starting temperature, and then to 300 K in a few ps. r²SCAN+rVV10 then relaxed each glass's atoms and volume at 0 K. Springs kept the hot anions from pairing. So fast a quench leaves more disorder than a real glass has, and the composition may really crystallise or unmix. VASP then calculated the cells in r²SCAN+rVV10 at one k-point, without spin. A cell counts as relaxed if no force is over 0.15 eV/Å. A learned potential proposes how the ions follow a strain or a field, and directions in which it slides are pinned. That can leave one cell's modulus a fifth too high. The moduli are Voigt's averages, an upper bound. Neighbours are counted within 1.32 times the cation's usual distance to its three nearest anions, and their means are over the cations. The mean bond length averages each kind of bond's median. The formation energy is from the elements' crystals and molecules, whose runs had their own cutoff and k-meshes, with no correction. The electrons' responses are plain r²SCAN's. The spectrum is of independent electrons on a finer mesh, with the empty bands raised by HSE06's shift. Tauc's line is fitted where α is 30,000 to 200,000 per cm, and no gap is given where it ends well below the cells' lowest transitions. The index is at 633 nm, from ε∞ in a finite field, with that spectrum's dispersion.", "check_against_measurements": {"summary": "Against measurements on dense films and bulk glasses of oxides and oxynitrides, this method's mean error, and its root-mean-square error in a change, were: density 1% low and 5% (45 cases); Young's modulus 18% low and 21% (29 cases); index 1% high and 3% (34 cases); dielectric constant κ 3% low and 37% (76 cases); Tauc gap 13% low and 23% (31 cases, and 1 with no value). Over amorphous materials of all sorts, they were 1% high and 2% for 50 bond lengths, and 1% high and 13% for 53 coordination numbers. No formation energy or thermal conductivity was compared.", "properties": {"density": {"bar": "met", "least_change_taken_as_resolved": "12%"}, "Young's modulus": {"bar": "missed, with an error in a change of 21% (23% among films), against a bar of 11% and 64% for predicting no change", "least_change_taken_as_resolved": "26%"}, "refractive index": {"bar": "missed, with an error in a change of 4.1% among films, against a bar of 3.5% and 19% for predicting no change", "least_change_taken_as_resolved": "7%"}, "dielectric constant κ": {"bar": "missed, with an error in a change of 37% (45% among films), against a bar of 15% and 90% for predicting no change", "least_change_taken_as_resolved": "45%"}, "Tauc gap": {"bar": "missed, with an error in a change of 23%, against a bar of 9% and 39% for predicting no change", "least_change_taken_as_resolved": "26%"}, "mean bond length": {"bar": "missed, with an error in a change of 2.7% among films, against a bar of 2% and 22% for predicting no change", "least_change_taken_as_resolved": "4%"}, "mean coordination number": {"bar": "missed, with an error in a change of 13% (15% among films), against a bar of 10% and 69% for predicting no change", "least_change_taken_as_resolved": "17%"}}}, "density_g_per_cm3": {"mean": 3.312, "standard_error": 0.06, "cells": 6}, "youngs_modulus_gpa": {"mean": 65.383, "standard_error": 4.512, "cells": 6}, "refractive_index": {"mean": 1.7, "standard_error": 0.016, "cells": 4}, "static_dielectric_constant": {"mean": 8.68, "standard_error": 0.332, "cells": 4}, "tauc_gap_ev": {"mean": 4.702, "standard_error": 0.054, "cells": 4}, "mean_coordination": {"mean": 5.077, "standard_error": 0.058, "cells": 6}, "mean_bond_length_angstrom": {"mean": 2.075, "standard_error": 0.008, "cells": 6}, "formation_energy_ev_per_atom": {"mean": -3.167, "standard_error": 0.007, "cells": 6}, "reuss_lower_bound_on_youngs_modulus_gpa": 57.143, "neighbours": {"O": {"Si": {"number": 1.19, "median_distance_angstrom": 1.634}, "Sr": {"number": 1.219, "median_distance_angstrom": 2.588}, "Ti": {"number": 0.578, "median_distance_angstrom": 1.901}}, "Si": {"O": {"number": 4.045, "median_distance_angstrom": 1.634}}, "Sr": {"O": {"number": 6.909, "median_distance_angstrom": 2.588}}, "Ti": {"O": {"number": 4.909, "median_distance_angstrom": 1.901}}}, "spectrum": {"note": "Near and below the gap it includes the defect states that so fast a quench leaves.", "photon_energy_ev": [3.7, 4.2, 4.7, 5.2, 5.7, 6.2, 6.7, 7.2, 7.7], "epsilon_2": [0.0, 0.003, 0.026, 0.175, 0.579, 1.089, 1.449, 1.521, 1.761]}, "notes_on_the_results": {"remarks": ["HSE06's highest filled and lowest empty levels at Γ, which may be a defect's, lie 4.22, 4.35, 4.35, 4.17 eV apart in the cells. It puts the six levels on each side of the gap 1.30 eV further apart, on average, than r²SCAN does.", "Tauc's line is fitted to the cells' mean r²SCAN spectrum of independent electrons, raised by that much, where α is 30,000 to 200,000 cm⁻¹. α first reaches 10,000 cm⁻¹ at 4.90 eV and 100,000 cm⁻¹ at 5.80 eV.", "The cells' own indices are 1.736, 1.698, 1.659, 1.705, and those cells' mean density is 3.290 g/cm³."]}, "run_times": ["melt and quench on the learned potential PET-MAD-S 1.6 (with VASP's single points, to correct its pressure), 6 runs (97 to 103 atoms): 8,134 to 9,674 s each on 4 vCPUs (AMD EPYC).", "r²SCAN+rVV10 relaxation in VASP, 6 runs (97 to 103 atoms): 535 to 1,975 s each on 16 vCPUs (AMD EPYC, Intel Xeon).", "r²SCAN response to a field in VASP, 4 runs (97 to 103 atoms): 1,597 to 2,746 s each on 16 vCPUs (AMD EPYC, Intel Xeon).", "r²SCAN+rVV10 force constants in VASP, 4 runs (97 to 103 atoms): 489 to 1,043 s each on 16 vCPUs (AMD EPYC, Intel Xeon).", "r²SCAN+rVV10 elastic constants in VASP, 6 runs (97 to 103 atoms): 925 to 1,516 s each on 16 vCPUs (AMD EPYC, Intel Xeon).", "HSE06 levels in VASP, 4 runs (97 to 103 atoms): 224 to 294 s each on 16 vCPUs (AMD EPYC, Intel Xeon).", "r²SCAN optical spectrum in VASP, 4 runs (97 to 103 atoms): 588 to 832 s each on 16 vCPUs (AMD EPYC)."]}